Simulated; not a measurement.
{"title": "A matched pair for the selective deposition of Ru: Ru(tmm)(CO)₃, with BuSH as the inhibitor, on Ru(0001) and on nitrided HfO₂", "precursor": "Ru(tmm)(CO)₃ [tricarbonyl(trimethylenemethane)ruthenium]", "inhibitor": "BuSH [butanethiol]", "co-reactant": "H₂ [hydrogen]", "series": ["Selective deposition: Ru(tmm)(CO)₃ [tricarbonyl(trimethylenemethane)ruthenium], after BuSH [butanethiol], on two surfaces. The first is bare Ru(0001), and the second is each member in turn"], "method": "Plane-wave PAW DFT, on periodic slabs. Learned potentials quenched any glass and proposed the poses and paths, and r²SCAN+rVV10 refined the lowest, so it gives the structures, bond lengths and charges. The other functionals' energies are single points on those structures, with hybrids only where the slab has a gap. A lower pose or path may exist, and only a few sorts of first reaction were searched. On a layer those were up to three sorts at what is left of the surface, and one attack on the inhibitor.", "known_errors": "Such calculations failed our test of whether they predict a measured selectivity. A kinetic rule, which we fixed beforehand, turned their energies into a call of growth on one surface, on the other, or with no selectivity. It was right for 22 of 50 published cases (44%), where always saying “no selectivity” is right for 25. Of the 25 selective cases it got 6 and had 3 backwards, and it called 9 of the other 25 selective. Where all the functionals agreed it was right for 19 of 38. On 24 further cases it got 11, as does that same guess. This tests the slabs, the energies and that rule together, and says nothing of any one energy's accuracy. The simpler comparisons of rates that are given here weren't tested themselves, and neither they nor the methods' agreement should be read as a forecast of whether or where a film grows. Each surface is one small, ideal patch, which is taken to stay as it is. A rate is that of the most reactive site that was found, however scarce, so a face with few such sites can seem as reactive as one with many. Steps, grain boundaries, dirt, later reactions, the precursor's decomposition in the gas and the growth of nuclei are left out, so a ratio of first steps' rates isn't a film's selectivity. This method's transition states missed our check against measurements: r²SCAN+rVV10 put 18 of 19, mostly of small molecules on silicon and metals, lower against the gas than experiments do, and was off by 0.38 eV on average (76% of their mean size, or 3.7 decades in a rate at 250 °C), and rev-vdW-DF2 by 0.30 eV (59%). A second check judged r²SCAN+rVV10's mean errors by pass marks that we fixed beforehand. Its measurements are mostly of small molecules, and its desorptions mostly of weakly bound ones, near 200 K. The 55 free-energy barriers to desorption from metals were 22% off, mostly too high, which passes, but is no better than guessing one value for all (rev-vdW-DF2 was 30% off, mostly too low, and misses). Without Au and Ag r²SCAN+rVV10's error is 32%, which would miss. The 31 on bare oxides and graphite were 18% off, which passes (rev-vdW-DF2 was 29% off, and misses). The 20 prefactors of desorption were 1.5 decades off, mostly too high, which only just passes, but is no better than guessing one value for all. The 16 free-energy barriers to a first reaction on metals were 26% off, mostly too low, which misses (rev-vdW-DF2 was 26% off, mostly too low, and misses). The 14 free-energy barriers to a layer's decomposition on metals were 51% off, mostly too high, which misses, and is no better than guessing one value for all (rev-vdW-DF2 was 50% off, and misses). The worst was four times too high, in a perfect layer that left its fragments no free site, and 3 more layers gave no value. The 10 chances that a precursor reacts at a collision were 4.2 decades off, too high in 8, which misses, and is no better than guessing one value for all (rev-vdW-DF2 was 4.0 decades off, too high in 8, and misses). About half of those references are our estimates from the dose that saturates a face, whereas the calculation is for its best site. The 12 chances that H₂ or CH₄ reacts at a collision with a metal were 1.6 decades off, too high in 12, which passes (rev-vdW-DF2 was 1.0 decades off, too high in 10, and passes). The 43 full layers' densities were 27% off, which misses. On metals the outcome was right for 42 of 43 molecules that react on heating, and 18 of 27 that leave whole, which misses. Another 5 of its slowest cases hadn't ended. No rate was checked for a precursor of Mo, Ru or Hf, on a native oxide, or for any precursor on a layer. The nitrided HfO₂ slab isn't in its lowest form. The values here count from the slab as it was prepared, unless they say otherwise. We didn't test whether a state has taken a lower form.", "definitions": "Energies are electronic ones, in eV, with no zero-point term. A binding energy, a top and a reaction energy count from the surface and the molecule apart, and are negative where they lie lower. A reaction's top is its highest saddle, or what stands in for one, and its products may lie higher still. Its barrier is that top above the whole molecule's bound state, as it's given. No barrier was searched between that state and the gas or a path's start, so the desorption barrier is taken as the binding's size. A reaction's values are those of the site where its path was followed, and its product may lie lower at another. A table of the fastest reaction's rates takes each method's own fastest at each temperature. But on a layer each reaction's way in from the gas was followed too, and gives the top where it's the harder step. A layer's loss counts from the intact layer, with any co-reactant apart. It's that of one of the better-held molecules, so a weaker one may go sooner, and the last ones later. A method that has no value for it is given r²SCAN+rVV10's in the fates. Those and the uptakes are a freshly dosed layer's, before any co-reactant. A star marks what is bound to the surface, and ·H a molecule or ligand that has taken up a hydrogen.", "rates": {"about": "Rates are by transition-state theory, from each named method's energies on r²SCAN+rVV10's structures, with a value for each temperature. The spread is the range of the methods' logarithms. rev-vdW-DF2 and optB88-vdW are close kin, so their agreement shows little. Gases are ideal, with their translation, rigid rotation, symmetry number and spin. Calculated vibrations are r²SCAN+rVV10's harmonic ones, of the whole molecule and of the surface's light atoms that it engages. A small imaginary one counts as real, and any under 50 cm⁻¹ is raised to that. Estimated vibrations come from a rule of ours, which turns a gas's rigid motions into soft vibrations and is fitted to calculated ones, so their prefactors are only typical ones. On 919 calculated states, most of them outside that fit, it misses the free energy's thermal part by 12% on average (about 13-fold in a rate at 280 °C), and by far more with bulky ligands, so it's shifted to match a like calculated state where there is one. For a bulky precursor that is bonded or reacting on an insulator's layer, that shift instead comes from fits of ours to how tightly its structure is held, made on about 4,000 calculated states. With each face left out in turn, they miss those states' thermal part by 5% on average (about threefold in a rate at 250 °C). They're less sure in the most crowded states, and at a top that is no saddle. On a conductor's layer the same fits are used, and are less sure, since they were made on insulators. They're corrected there by half of their mean miss on the clean face, for that precursor or else for others. Every site is taken to cover 0.2 nm², to match the calculated one, to ignore its neighbours and to trap each molecule that strikes it while it's empty. Desorption follows from that by detailed balance. “At once” marks a constant over kT/h, about 10¹³ s⁻¹, where this theory fails and no spread is given. A reaction's rate is how fast an unreacted site is converted for good, if that were its only reaction. A product can fall back until its by-product leaves, or until a further step uses it up, which is assumed to take a second. Only the time that a site spends unreacted is counted, so a rate can exceed that step's. A layer's group that leaves as a molecule counts as lost only once it's in the gas. An H atom that splits off an arriving molecule on a metal is assumed not to return. The rate includes the wait for a molecule, so it can't exceed the collisions, and methods that all reach that limit may still differ on the barrier. Tunnelling, other conformers and a weakly bound molecule's free gliding are left out, so the spread isn't the whole error. These are single steps on an ideal face, and not rates of growth.", "celsius": [150, 250, 350], "pressures_Pa": {"precursor": 10, "inhibitor": 100, "co-reactant": 100}}, "surfaces": {"Ru(0001)": {"is": "bare Ru(0001)", "work_function_eV": {"r²SCAN+rVV10": 5.15}}, "nitrided HfO₂": {"is": "aminated monoclinic HfO₂(001), with 3.8 bridging NH₂ and 3.8 bridging OH per nm²", "slab's_band_edges_from_the_vacuum_eV": {"r²SCAN+rVV10": {"highest_filled": -6.02, "lowest_empty": -1.75}, "HSE06-D3(BJ)": {"highest_filled": -6.7, "lowest_empty": -1.33}}}}, "precursor_on_the_clean_surfaces": {"Ru(0001)": {"cell": "1.01 nm², 64 atoms before the gas, 3×3 k-points and 540 eV", "doubts": ["Some of these results are doubtful; see the notes after them."], "whole_molecule": {"held_by": "10 bonds between its C and the face's Ru, 3 bonds between its Ru and the face's Ru and 1 bond between its O and the face's Ru", "shortest_distances_Å": {"its C to the face's Ru": 2.0, "its Ru to the face's Ru": 2.66, "its O to the face's Ru": 2.19}, "its_most_stretched_bond": "Ru–C, by 61%", "bader_charge_of_the_bound_molecule_e": -1.39, "binding_energy_eV": {"r²SCAN+rVV10": -4.17, "rev-vdW-DF2": -3.54, "optB88-vdW": -3.2, "spread": "0.97 eV (23%)"}, "vibrations": "calculated", "desorption": {"log10_prefactor_per_second_at_250_C": 18.9, "log10_rate_constant_per_second": {"r²SCAN+rVV10": [-32.3, -22.5, -15.8], "rev-vdW-DF2": [-24.7, -16.3, -10.7], "optB88-vdW": [-20.7, -13.1, -8.0], "spread": [11.6, 9.4, 7.8]}}}, "fastest_reaction_by_r²SCAN+rVV10_at_250_C": {"equation": "Ru(tmm)(CO)₃ → C₇H₅O₃Ru* + H*, by C–H scission", "doubts": ["Its top is the highest structure on the lowest way through all that DFT's search calculated, and may be no true saddle.", "Some of these results are doubtful; see the notes after them."], "sort": "scission of one of its C–H bonds", "lengths_at_its_top_Å": {"C–H, parting": 1.57}, "bader_charge_of_the_gas's_atoms_at_its_end_e": -1.74, "reaction_energy_eV": {"r²SCAN+rVV10": -4.55, "rev-vdW-DF2": -3.88, "optB88-vdW": -3.49, "spread": "1.06 eV (23%)"}, "vibrations": "calculated", "log10_prefactor_per_second_at_250_C": 13.1, "notes_on_the_results": {"doubts": ["An approximate top stands in for its transition state, so its rate is rough."]}}, "other_reactions": [{"equation": "Ru(tmm)(CO)₃ → Ru(tmm)(CO)₂* + CO*", "doubts": ["Some of these results are doubtful; see the notes after them."], "r²SCAN+rVV10": {"reaction_energy_eV": -4.26}, "notes_on_the_results": {"doubts": ["At 250 °C its product mostly falls back.", "Its top has no imaginary vibration among the atoms that were moved, so it's very flat, or needs more of the face to move.", "Its reaction energy is that of a lower form of the product, to which no way was calculated."]}}], "notes_on_the_results": {"doubts": ["The bound molecule has a bond far longer than in the gas (Ru–C, by 61%), so it's only loosely called whole. Its binding, and the barriers that count from it, are those of a molecule that has already opened or partly come apart."]}}, "nitrided HfO₂": {"cell": "1.06 nm², 128 atoms before the gas, 1×1 k-points and 540 eV", "doubts": ["Some of these results are doubtful; see the notes after them."], "whole_molecule": {"held_by": "no bond or hydrogen bond, going by distances", "shortest_distances_Å": {"its O to the face's Hf": 2.98}, "bader_charge_of_the_bound_molecule_e": -0.02, "binding_energy_eV": {"r²SCAN+rVV10": -0.68, "rev-vdW-DF2": -0.47, "optB88-vdW": -0.7, "HSE06-D3(BJ)": -0.74, "ωB97M-V": -0.74, "spread": "0.27 eV (40%)"}, "vibrations": "calculated", "desorption": {"log10_prefactor_per_second_at_250_C": 17.3, "log10_rate_constant_per_second": {"r²SCAN+rVV10": [10.5, 11.8, 12.7], "rev-vdW-DF2": ["at once", "at once", "at once"], "optB88-vdW": [10.3, 11.6, 12.5], "HSE06-D3(BJ)": [9.8, 11.2, 12.2], "ωB97M-V": [9.8, 11.2, 12.2]}}}, "fastest_reaction_by_r²SCAN+rVV10_at_250_C": {"equation": "Ru(tmm)(CO)₃ → Ru(tmm)(CO)₂* + CO", "sort": "loss of its CO to the gas", "lengths_at_its_top_Å": {"Ru–C, parting": 2.89, "Ru–O, forming": 3.01}, "reaction_energy_with_the_by_product_in_the_gas_eV": {"r²SCAN+rVV10": 0.85, "rev-vdW-DF2": 1.04, "optB88-vdW": 0.79, "HSE06-D3(BJ)": 0.68, "ωB97M-V": 0.52, "spread": "0.52 eV (61%)"}, "the_same_with_the_product_settled_to_a_lower_form_which_the_rates_do_not_use_eV": {"r²SCAN+rVV10": 0.73, "rev-vdW-DF2": 0.92, "optB88-vdW": 0.68, "HSE06-D3(BJ)": 0.56, "ωB97M-V": 0.47, "spread": "0.45 eV (62%)"}, "desorption_barrier_of_the_by_product_eV": {"r²SCAN+rVV10": 0.41, "rev-vdW-DF2": 0.29, "optB88-vdW": 0.34, "HSE06-D3(BJ)": 0.27, "ωB97M-V": 0.27, "spread": "0.14 eV (34%)"}, "vibrations": "calculated", "log10_prefactor_per_second_at_250_C": 13.7, "notes_on_the_results": {"doubts": ["A path with a saddle 0.24 eV lower was passed over, for its poorer product or its other stages."]}}, "other_reactions": [{"equation": "N–H* + Ru(tmm)(CO)₃ → N–Ru(CO)₃(tmm·H)*", "doubts": ["Some of these results are doubtful; see the notes after them."], "r²SCAN+rVV10": {"reaction_energy_eV": -0.22}, "notes_on_the_results": {"doubts": ["At 250 °C its product mostly falls back.", "Its reaction energy is that of a lower form of the product, to which no way was calculated."]}}, {"equation": "O–H* + Ru(tmm)(CO)₃ → O–Ru(CO)₃(tmm·H)*", "doubts": ["Some of these results are doubtful; see the notes after them."], "r²SCAN+rVV10": {"reaction_energy_eV": -0.63}, "notes_on_the_results": {"doubts": ["Another proposed path, which might be lower, came to nothing in DFT.", "On its path the molecule comes near its periodic image, so the values include that contact.", "A path with a saddle 0.23 eV lower was passed over, for its poorer product or its other stages."]}}], "notes_on_the_results": {"doubts": ["The search for poses also met a reacted state (Ru(tmm)(CO)₃ → RuC₇H₆O₃(NH₂)*, with what it took from the face in brackets) at about -0.9 eV in r²SCAN+rVV10, below the bound molecule and every product on the surface that is given. No path to it is given, so the molecule may be held more firmly than these values and rates suggest."]}}}, "inhibitor_on_the_clean_surfaces": {"Ru(0001)": {"cell": "1.01 nm², 64 atoms before the gas, 3×3 k-points and 510 eV", "whole_molecule": {"held_by": "2 bonds between its S and the face's Ru", "shortest_distances_Å": {"its S to the face's Ru": 2.3}, "bader_charge_of_the_bound_molecule_e": -0.01, "binding_energy_eV": {"r²SCAN+rVV10": -2.08, "rev-vdW-DF2": -1.77, "optB88-vdW": -1.71, "spread": "0.37 eV (18%)"}, "vibrations": "calculated", "desorption": {"log10_prefactor_per_second_at_250_C": 18.3, "log10_rate_constant_per_second": {"r²SCAN+rVV10": [-5.8, -1.2, 1.9], "rev-vdW-DF2": [-2.1, 1.8, 4.5], "optB88-vdW": [-1.4, 2.4, 4.9], "spread": [4.4, 3.6, 3.0]}}}, "fastest_reaction_by_r²SCAN+rVV10_at_250_C": {"equation": "BuSH → SBu* + H*, by S–H scission", "sort": "scission of its S–H bond", "lengths_at_its_top_Å": {"S–H, parting": 1.4}, "bader_charge_of_the_gas's_atoms_at_its_end_e": -0.54, "reaction_energy_eV": {"r²SCAN+rVV10": -3.55, "rev-vdW-DF2": -3.14, "optB88-vdW": -3.02, "spread": "0.53 eV (15%)"}, "vibrations": "calculated", "log10_prefactor_per_second_at_250_C": 12.3}, "other_reactions": [{"equation": "BuSH → C₄H₉S* + H*, by C–H scission", "doubts": ["Some of these results are doubtful; see the notes after them."], "r²SCAN+rVV10": {"reaction_energy_eV": -2.51}, "notes_on_the_results": {"doubts": ["Its reaction energy is that of a lower form of the product, to which no way was calculated."]}}]}, "nitrided HfO₂": {"cell": "1.06 nm², 128 atoms before the gas, 1×1 k-points and 540 eV", "whole_molecule": {"held_by": "1 bond between its S and the face's Hf and 1 hydrogen bond between its S and the face's H", "shortest_distances_Å": {"its S to the face's Hf": 2.99, "its S to the face's H": 2.44}, "bader_charge_of_the_bound_molecule_e": 0.04, "binding_energy_eV": {"r²SCAN+rVV10": -0.86, "rev-vdW-DF2": -0.69, "optB88-vdW": -0.87, "HSE06-D3(BJ)": -0.96, "ωB97M-V": -0.91, "spread": "0.27 eV (31%)"}, "vibrations": "calculated", "desorption": {"log10_prefactor_per_second_at_250_C": 17.7, "log10_rate_constant_per_second": {"r²SCAN+rVV10": [8.9, 10.6, 11.7], "rev-vdW-DF2": [10.8, 12.2, 13.0], "optB88-vdW": [8.7, 10.4, 11.6], "HSE06-D3(BJ)": [7.7, 9.6, 10.9], "ωB97M-V": [8.3, 10.1, 11.3], "spread": [3.1, 2.6, 2.1]}}}, "fastest_reaction_by_r²SCAN+rVV10_at_250_C": {"equation": "NH₂* + BuSH → SBu* + NH₃", "sort": "condensation of its S–H with the face's N–H group", "lengths_at_its_top_Å": {"S–H, parting": 1.6, "H–N, forming": 1.38, "Hf–S, forming": 2.83}, "reaction_energy_with_the_by_product_in_the_gas_eV": {"r²SCAN+rVV10": -0.08, "rev-vdW-DF2": -0.01, "optB88-vdW": -0.13, "HSE06-D3(BJ)": -0.25, "ωB97M-V": -0.08, "spread": "0.24 eV"}, "the_same_with_the_product_settled_to_a_lower_form_which_the_rates_do_not_use_eV": {"r²SCAN+rVV10": -0.25, "rev-vdW-DF2": -0.19, "optB88-vdW": -0.29, "HSE06-D3(BJ)": -0.42, "ωB97M-V": -0.25, "spread": "0.23 eV (92%)"}, "desorption_barrier_of_the_by_product_eV": {"r²SCAN+rVV10": 0.56, "rev-vdW-DF2": 0.47, "optB88-vdW": 0.5, "HSE06-D3(BJ)": 0.52, "ωB97M-V": 0.54, "spread": "0.09 eV (16%)"}, "vibrations": "calculated", "log10_prefactor_per_second_at_250_C": 12.5}, "other_reactions": [{"equation": "BuSH → SBu* + H*, by S–H scission", "doubts": ["Some of these results are doubtful; see the notes after them."], "r²SCAN+rVV10": {"reaction_energy_eV": -0.81}, "notes_on_the_results": {"doubts": ["At 250 °C its product mostly falls back.", "Its reaction energy is that of a lower form of the product, to which no way was calculated."]}}]}}, "inhibitor_layers": {"Ru(0001)": {"form": "a layer of C₄H₉S from BuSH, held by S–Ru bonds (BuSH → C₄H₉S* + ½ H₂)", "molecules_in_the_cell": 9, "molecules_per_nm2": 5.7, "height_Å": 7.7, "bonds_to_the_face": {"S–Ru": {"mean_Å": 2.37}}, "share_of_the_face_hidden_from_above": 0.99, "widest_opening_from_above_Å": 0.2, "widest_opening_with_one_missing_Å": 2.3, "energy_of_adding_the_first_eV": {"r²SCAN+rVV10": -2.93, "rev-vdW-DF2": -2.64, "optB88-vdW": -2.6, "spread": "0.33 eV (11%)"}, "loss_by_heat": {"equation": "C₄H₉S* → C₄H₉* + S*", "doubts": ["Some of these results are doubtful; see the notes after them."], "reaction_energy_eV": {"r²SCAN+rVV10": 0.16, "rev-vdW-DF2": 0.11, "optB88-vdW": 0.09, "spread": "0.07 eV (44%)"}, "vibrations": "calculated and estimated", "log10_rate_of_crossing_its_top_per_molecule_per_second": {"r²SCAN+rVV10": [4.7, 6.3, 7.4], "rev-vdW-DF2": [5.4, 6.8, 7.8], "optB88-vdW": [5.0, 6.5, 7.6], "spread": [0.7, 0.5, 0.4]}, "notes_on_the_results": {"doubts": ["By r²SCAN+rVV10 at 250 °C its product mostly falls back, so its rate of crossing is an upper limit on its decomposing by this path.", "In C₄H₉S* → C₄H₉* + S* nothing was followed to the gas. Its products were reached by no joined path, and may still lie far above their lowest places. So the molecule may decompose nearly as fast as it crosses that top.", "Its reaction energy is that of a lower form of the product, to which no way was calculated.", "The layer is crowded, in that its weakest molecule gains 1.0 eV less than a lone one in r²SCAN+rVV10. Any one molecule's loss can relieve that, so a fast loss may only thin the layer.", "Some states of C₄H₉S* → C₄H₈ + SH* were found at another of the layer's molecules than its first path, so the atoms that are listed for those may be a bystander's."]}}, "loss_by_H₂": {"equation": "C₄H₉S* + H₂ → BuSH + H*", "doubts": ["Some of these results are doubtful; see the notes after them."], "note": "In r²SCAN+rVV10 its top is crossed far faster than this, and the rate is set by the escape of what leaves.", "reaction_energy_with_the_by_product_adsorbed_eV": {"r²SCAN+rVV10": 0.46, "rev-vdW-DF2": 0.58, "optB88-vdW": 0.65, "spread": "0.19 eV (41%)"}, "reaction_energy_with_the_by_product_in_the_gas_eV": {"r²SCAN+rVV10": 1.57, "rev-vdW-DF2": 1.49, "optB88-vdW": 1.74, "spread": "0.25 eV (16%)"}, "vibrations": "calculated", "log10_rate_per_molecule_per_second": {"r²SCAN+rVV10": [-9.5, -5.2, -2.9], "rev-vdW-DF2": [-7.8, -4.5, -2.4], "optB88-vdW": [-10.8, -6.9, -4.3], "spread": [3.0, 2.4, 1.9]}, "notes_on_the_results": {"doubts": ["Another proposed path, which might be lower, came to nothing in DFT.", "A stretch of its way has no located saddle, and a higher one may lie there.", "Its saddle is very loose, or another motion's.", "This is of H₂'s binding. No bound state of the whole molecule was found.", "The layer is crowded, in that its weakest molecule gains 1.0 eV less than a lone one in r²SCAN+rVV10. Any one molecule's loss can relieve that, so a fast loss may only thin the layer."]}}}, "nitrided HfO₂": {"form": "a layer of C₄H₉S from BuSH, held by S–Hf bonds, in place of some of the face's NH₂ (BuSH + NH₂* → C₄H₉S* + NH₃)", "molecules_in_the_cell": 4, "molecules_per_nm2": 3.8, "height_Å": 5.0, "bonds_to_the_face": {"S–Hf": {"for_each_molecule": 2.0, "mean_Å": 2.69}}, "share_of_the_face_hidden_from_above": 0.94, "widest_opening_from_above_Å": 0.5, "widest_opening_with_one_missing_Å": 3.0, "face's_protons_left_in_the_cell": {"O–H": 4}, "energy_of_adding_the_first_eV": {"r²SCAN+rVV10": -0.26, "rev-vdW-DF2": -0.2, "optB88-vdW": -0.31, "HSE06-D3(BJ)": -0.44, "ωB97M-V": -0.27, "spread": "0.24 eV (92%)"}, "loss_by_heat": {"equation": "C₄H₉S* + H* → BuSH", "reaction_energy_with_the_by_product_in_the_gas_eV": {"r²SCAN+rVV10": 1.84, "rev-vdW-DF2": 1.53, "optB88-vdW": 1.7, "HSE06-D3(BJ)": 2.06, "ωB97M-V": 1.98, "spread": "0.53 eV (29%)"}, "vibrations": "calculated", "log10_rate_per_molecule_per_second": {"r²SCAN+rVV10": [-1.1, 2.7, 5.2], "rev-vdW-DF2": [2.5, 5.3, 6.7], "optB88-vdW": [0.6, 4.1, 6.4], "HSE06-D3(BJ)": [-3.7, 0.7, 3.5], "ωB97M-V": [-2.7, 1.4, 4.0], "spread": [6.2, 4.6, 3.2]}, "notes_on_the_results": {"doubts": ["A path with a saddle 0.20 eV lower was passed over, for its poorer product or its other stages."]}}}}, "precursor_on_a_full_layer": {"Ru(0001)": {"note": "These take the layer as given, though r²SCAN+rVV10 doesn't show it to stay at 150 or 250 or 350 °C.", "whole_molecule": {"held_by": "no bond or hydrogen bond, going by distances", "shortest_distances_Å": {"its C to an inhibitor's H": 2.79}, "height_of_its_Ru_above_the_undisturbed_layer's_highest_heavy_atom_Å": 3.1, "bader_charge_of_the_bound_molecule_e": -0.01, "binding_energy_eV": {"r²SCAN+rVV10": -0.4, "rev-vdW-DF2": -0.31, "optB88-vdW": -0.5, "spread": "0.19 eV (48%)"}, "vibrations": "estimated", "desorption": {"log10_rate_constant_per_second": {"r²SCAN+rVV10": ["at once", "at once", "at once"], "rev-vdW-DF2": ["at once", "at once", "at once"], "optB88-vdW": [12.9, "at once", "at once"]}}}}, "nitrided HfO₂": {"note": "These take the layer as given, though r²SCAN+rVV10 doesn't show it to stay at 250 or 350 °C.", "cell": "1.06 nm², with 172 atoms in the slab and its layer, 1×1 k-points and a cutoff of 540 eV", "not_searched": ["The layer leaves no site for addition of the face's N–H to its tmm ligand and its Ru.", "The clean face's reaction O–H* + Ru(tmm)(CO)₃ → O–Ru(CO)₃(tmm·H)* wasn't searched here."], "whole_molecule": {"held_by": "no bond or hydrogen bond, going by distances", "shortest_distances_Å": {"its C to an inhibitor's H": 2.67}, "height_of_its_Ru_above_the_undisturbed_layer's_highest_heavy_atom_Å": 2.5, "bader_charge_of_the_bound_molecule_e": -0.02, "binding_energy_eV": {"r²SCAN+rVV10": -0.43, "rev-vdW-DF2": -0.33, "optB88-vdW": -0.55, "HSE06-D3(BJ)": -0.41, "ωB97M-V": -0.48, "spread": "0.22 eV (51%)"}, "vibrations": "estimated", "desorption": {"log10_rate_constant_per_second": {"r²SCAN+rVV10": ["at once", "at once", "at once"], "rev-vdW-DF2": ["at once", "at once", "at once"], "optB88-vdW": [12.3, "at once", "at once"], "HSE06-D3(BJ)": ["at once", "at once", "at once"], "ωB97M-V": ["at once", "at once", "at once"]}}}}}, "precursor_on_a_layer_with_one_molecule_missing": {"Ru(0001)": {"note": "These take the layer as given, though r²SCAN+rVV10 doesn't show it to stay at 150 or 250 or 350 °C.", "not_searched": ["The products of scission of its Ru–CO bond didn't keep their bonds as DFT relaxed them."], "whole_molecule": {"held_by": "no bond or hydrogen bond, going by distances", "shortest_distances_Å": {"its H to an inhibitor's H": 2.17}, "height_of_its_Ru_above_the_undisturbed_layer's_highest_heavy_atom_Å": 2.1, "bader_charge_of_the_bound_molecule_e": -0.01, "binding_energy_eV": {"r²SCAN+rVV10": -0.52, "rev-vdW-DF2": -0.46, "optB88-vdW": -0.69, "spread": "0.23 eV (44%)"}, "vibrations": "estimated", "desorption": {"log10_rate_constant_per_second": {"r²SCAN+rVV10": [12.7, "at once", "at once"], "rev-vdW-DF2": ["at once", "at once", "at once"], "optB88-vdW": [10.6, 12.0, 12.8]}}}, "fastest_reaction_by_r²SCAN+rVV10_at_250_C": {"equation": "Ru(tmm)(CO)₃ → C₇H₅O₃Ru* + H*, by C–H scission", "doubts": ["Some of these results are doubtful; see the notes after them."], "sort": "scission of one of its C–H bonds", "lengths_at_its_top_Å": {"C–H, parting": 1.51}, "vibrations": "estimated", "log10_prefactor_per_second_at_250_C": 11.2, "notes_on_the_results": {"doubts": ["By r²SCAN+rVV10 at 250 °C its H could return within a second, so its rate holds only if that H is carried off.", "Its saddle wasn't followed down to the reactants and the products."]}}, "other_reactions": [{"doubts": ["Some of these results are doubtful; see the notes after them."], "r²SCAN+rVV10": {"reaction_energy_with_the_by_product_in_the_gas_eV": 0.19}, "notes_on_the_results": {"doubts": ["Its top is a constrained structure, and no saddle.", "Its top is a structure with its bonds held at the far end of the learned potential's path, which was still rising there.", "The path was still rising at its top, so the true one may be higher, unless that rise was only the springs' strain.", "In the learned potential its products didn't keep the equation's bonds while they lay together on the surface, so only their energy apart is given.", "Other bonds changed too, or an inhibitor was pushed up, and the energies include that."]}}]}, "nitrided HfO₂": {"note": "These take the layer as given, though r²SCAN+rVV10 doesn't show it to stay at 250 or 350 °C.", "cell": "1.06 nm², with 161 atoms in the slab and its layer, 1×1 k-points and a cutoff of 540 eV", "not_searched": ["The clean face's reaction O–H* + Ru(tmm)(CO)₃ → O–Ru(CO)₃(tmm·H)* wasn't searched here."], "whole_molecule": {"held_by": "no bond or hydrogen bond, going by distances", "shortest_distances_Å": {"its O to the face's Hf": 3.48}, "height_of_its_Ru_above_the_undisturbed_layer's_highest_heavy_atom_Å": 0.2, "bader_charge_of_the_bound_molecule_e": -0.03, "binding_energy_eV": {"r²SCAN+rVV10": -0.82, "rev-vdW-DF2": -0.7, "optB88-vdW": -1.03, "HSE06-D3(BJ)": -0.9, "ωB97M-V": -0.95, "spread": "0.33 eV (40%)"}, "vibrations": "estimated", "desorption": {"log10_prefactor_per_second_at_250_C": 17.6, "log10_rate_constant_per_second": {"r²SCAN+rVV10": [9.1, 10.7, 11.8], "rev-vdW-DF2": [10.6, 11.9, 12.8], "optB88-vdW": [6.6, 8.7, 10.1], "HSE06-D3(BJ)": [8.2, 10.0, 11.2], "ωB97M-V": [7.6, 9.5, 10.8], "spread": [4.0, 3.2, 2.7]}}}, "fastest_reaction_by_r²SCAN+rVV10_at_250_C": {"equation": "[C₄H₉S]* + Ru(tmm)(CO)₃ → [C₄H₉S]Ru(tmm)(CO)₂* + CO, where the inhibitor's group is in square brackets", "doubts": ["Some of these results are doubtful; see the notes after them."], "sort": "an attack at a lone pair of the inhibitor's S", "lengths_at_its_top_Å": {"Ru–C, parting": 2.86, "Ru–S, forming": 3.22}, "reaction_energy_with_the_by_product_in_the_gas_eV": {"r²SCAN+rVV10": 0.36, "rev-vdW-DF2": 0.55, "optB88-vdW": 0.19, "HSE06-D3(BJ)": 0.29, "ωB97M-V": 0.02, "spread": "0.53 eV (147%)"}, "desorption_barrier_of_the_by_product_eV": {"r²SCAN+rVV10": 0.12, "rev-vdW-DF2": 0.1, "optB88-vdW": 0.16, "HSE06-D3(BJ)": 0.12, "ωB97M-V": 0.13, "spread": "0.06 eV (50%)"}, "vibrations": "calculated and estimated", "log10_prefactor_per_second_at_250_C": 12.7, "notes_on_the_results": {"doubts": ["Its saddle wasn't followed down to the reactants and the products."]}}, "other_reactions": [{"equation": "N–H* + Ru(tmm)(CO)₃ → N–Ru(CO)₃(tmm·H)*", "doubts": ["Some of these results are doubtful; see the notes after them."], "notes_on_the_results": {"doubts": ["At 250 °C its product mostly falls back.", "Other bonds changed too, or an inhibitor was pushed up, and the energies include that."]}}]}}, "comparison": {"about": "These are calculated steps on ideal slabs, and no forecast of whether or where a film grows, even where the methods agree. A rule that we built on such steps called 22 of 50 published cases of selective deposition rightly (44%), where always saying “no selectivity” gets 25. What follows comes from the same states as the rates above. The precursor's uptake is how often an empty site gains it for at least a second. Where the bound molecule stays that long, every collision is assumed to count, less any that a calculated saddle before that state turns back. Otherwise it's the collisions times the chance of its likeliest reaction that leaves its central atom there. It has a range where a product can fall back or carry that atom off, or where the whole molecule, if it ignored its neighbours, would fill most sites but leaves within a second, as the further step that uses that state up takes a second or no time. Where r²SCAN+rVV10 has a by-product leave within that second, its calculated exit is the further step, and gives no range. By our own criterion the inhibitor stays where a lone molecule takes the layer's form within 100 s at 100 Pa, and then can't return to the gas within a second. A form that loses an H to a metal, or an acidic one to a bare metallic nitride's N or a metal's adsorbed O (whose hop to the metal is assumed), stays instead unless it's over 0.2 eV uphill in free energy, with that H adsorbed or gone as H₂ at 0.1 Pa, and always where we lack the H's energy. The layer is then taken to be complete, unless heat removes one of its molecules, or takes one over the top of a scission on a metal (other than a β hydrogen's), within a second, which may only thin it, and the precursor then has no rate. Nor has it where a form that wouldn't last crosses such a top, or loses one of two fragments other than H, sooner than it returns to the gas. Otherwise, where no form stays the surface is taken to be clean, though a few molecules may still break there, and where only another form does, whose layer wasn't calculated, the precursor has no rate. A layer is full by our own cut-off on what a further molecule gains, and a missing molecule's site is as it was before the inhibitor came. Further bonds, cross-links and reactions of a molecule's leftover ligands are left out, and only a few sorts of loss were searched. A form that has given off a by-product is assumed not to return, though on a hydroxylated oxide it might, by taking a neighbouring OH's proton.", "the_inhibitor's_fate": {"Ru(0001)": {"r²SCAN+rVV10": ["thins or decomposes", "thins or decomposes", "thins or decomposes"], "rev-vdW-DF2": ["thins or decomposes", "thins or decomposes", "thins or decomposes"], "optB88-vdW": ["thins or decomposes", "thins or decomposes", "thins or decomposes"]}, "nitrided HfO₂": {"r²SCAN+rVV10": ["stays", "thins or decomposes", "thins or decomposes"], "rev-vdW-DF2": ["thins or decomposes", "thins or decomposes", "thins or decomposes"], "optB88-vdW": ["thins or decomposes", "thins or decomposes", "thins or decomposes"], "HSE06-D3(BJ)": ["stays", "thins or decomposes", "thins or decomposes"], "ωB97M-V": ["stays", "thins or decomposes", "thins or decomposes"]}}, "log10_of_the_precursor's_uptake_on_Ru(0001)_over_that_on_nitrided HfO₂": {"without the inhibitor": {"r²SCAN+rVV10": ["14.9 to 16.3", "12.8 to 13.9", 12.3], "rev-vdW-DF2": ["17.4 to 19.1", "14.8 to 16.2", "13.0 to 14.1"], "optB88-vdW": [15.2, 13.1, 11.5], "spread": [3.1, 2.6]}}, "at_250_C": {"the inhibitor": "By r²SCAN+rVV10, on Ru(0001) the inhibitor thins or decomposes, and on nitrided HfO₂ it thins or decomposes. On Ru(0001) heat breaks up a better-held molecule of the layer in very roughly 10^-6 s (C₄H₉S* → C₄H₉* + S*, +0.2 eV), though its fragments may rejoin. What that leaves can differ from the calculated gap. On nitrided HfO₂ heat removes a better-held molecule of the layer in very roughly 10^-3 s (C₄H₉S* + H* → BuSH, +1.8 eV). What that leaves can differ from the calculated gap.", "without the inhibitor": "By r²SCAN+rVV10, on Ru(0001) the precursor binds by 4.2 eV and stays, and is assumed to be taken up at every collision, which is an upper limit, as any barrier on its way in is left out. On Ru(0001) its bound state already has a bond far longer than in the gas, and so is partly reacted. On nitrided HfO₂ the precursor is taken up by reacting (Ru(tmm)(CO)₃ → Ru(tmm)(CO)₂* + CO), at about 10^-10 s⁻¹, or at about 10^-9 s⁻¹ if the product of another path (N–H* + Ru(tmm)(CO)₃ → N–Ru(CO)₃(tmm·H)*), which can fall back, is used up at once. On nitrided HfO₂ that reaction may have an easier way than the one that is given, so the rate may be too low. On nitrided HfO₂ a reaction whose path wasn't found could be faster. Its calculated uptake is at least tenfold faster on Ru(0001) by all 3 methods."}}, "run_times": {"about": "Measured hours of all the calculations that this pair draws on, most of which other records share. A card is a GPU.", "programs": ["dft", "dft", "PET-MAD-S 1.6.0", "dft-python", "simple-dftd3 1.7"], "r²SCAN+rVV10": {"core_hours": 2546.71}, "rev-vdW-DF2": {"core_hours": 327.11}, "optB88-vdW": {"core_hours": 335.72}, "HSE06-D3(BJ)": {"core_hours": 299.56}, "ωB97M-V": {"core_hours": 705.45, "card_hours": 0.01}, "searches, and other runs": {"core_hours": 1190.3, "card_hours": 0.42}}}